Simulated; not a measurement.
{"formula": "Y2Si2O7", "space_group": "P2_1/c", "property": "point defect", "of": {"defect": "P on Si's site"}, "method": {"name": "r²SCAN supercell at one k-point, searched from several starting structures in PBEsol, corrected for its size, and set against HSE06's band edges", "program": "VASP 6.6.1, with our DFT code for the band edges and the permittivity, and pydefect 0.10.1 for the correction", "known_error": "Twenty donors' levels were 0.15 eV from measured ones on average, but the seven deeper than 0.1 eV were 0.4 off and the worst 1.4; formation energies were 0.5 eV off for Schottky and Frenkel pairs, nearly all in halides, and a like calculation of neutral oxygen vacancies was 0.8 eV off."}, "notes": ["Charges from +1 to −3 were calculated, in a supercell of 88 atoms whose images lie 10.4 Å apart. There, at one mean-value k-point, away from Γ, VASP relaxed 18 defect structures with PBEsol, and then, with r²SCAN, the best at each charge that the defect held. A relaxation stops, often at its first step in the second functional, once it is predicted to gain under 4 meV more in the first or 8 meV in the second, and that gain is counted. One that runs out of steps may have up to 50 meV left. The size correction (after Kumagai and Oba) uses a static permittivity of 8.5 to 10.3 by axis.", "The remaining notes are on the crystal's structure and ground state.", "The gap in r²SCAN is typically 20 to 30% too narrow, by our tests."], "caution": "Some of these results are doubtful; see the notes after them.", "structure": {"cell": {"a": 4.701, "b": 10.852, "c": 5.595, "beta": 96.09}, "sites": [["Y", "4e", 0.388, 0.1507, 0.5927], ["Si", "4e", 0.1405, 0.6118, 0.3566], ["O", "2a", 0, 0, 0], ["O", "4e", 0.1178, 0.2019, 0.2512], ["O", "4e", 0.2946, 0.5513, 0.135], ["O", "4e", 0.3771, 0.6823, 0.5399]], "relaxed_in": "r²SCAN", "starting_structure": "a calculated one from the Materials Project"}, "values": {"host_band_gap_eV": 6.73, "stable_charges": [1, -1, -3], "transition_levels": [{"charges": "+1/-1", "above_valence_band_eV": 5.13, "below_conduction_band_eV": 1.59}, {"charges": "-1/-3", "above_valence_band_eV": 6.32, "below_conduction_band_eV": 0.41}], "formation_energy_with_fermi_level_at_valence_band_top_eV": {"+1": -3.13, "-1": 7.13, "-2": 13.87, "-3": 19.77}, "formation_energy_with_fermi_level_in_mid_gap_eV": 0.23, "growth_for_these_energies": {"favours_the_defect": "most", "chemical_potentials_from_elements_at_0_K_eV": {"P": 0.0, "Si": -1.44}, "in_equilibrium_with": ["elemental P", "solid Y₂SiO₅ from the Materials Project", "solid YPO₄ from the Materials Project"]}}, "ground_state": {"method": "r²SCAN", "program": "our DFT code", "energy_above_hull_meV_per_atom": 0, "magnetic_order": "none"}, "notes_on_the_results": {"notes": ["Aligned by the mean electrostatic potential, HSE06's valence-band top lies 0.81 eV below r²SCAN's, and its conduction-band bottom 0.30 eV above r²SCAN's, whose gap is 5.61 eV with the supercell's settings. Unless it is said below, a deep level stays put while those edges move, so its depth changes by that edge's shift.", "The level (+1/−1) takes more than one electron at once (negative U), and there the charge 0 lies 0.38 eV higher with its electron self-trapped (and its self-interaction taken out). The level (−1/−3) takes more than one electron at once (negative U), and there the charge −2 lies 0.43 eV higher.", "At a charge of +1, it has 4 O at 1.54 Å, where Si had 4 O at 1.63 Å. At a charge of −1, it has 3 O at 1.58 to 1.65 Å, where Si had 4 O at 1.63 Å (of which 1 O is now 3.29 Å away), and lies 1.2 Å off the site, and one O atom has moved 0.8 Å off its site. At a charge of −3, it has 2 O at 1.69 Å, where Si had 4 O at 1.63 Å (of which 2 O are now 2.34 to 2.70 Å away), and lies 0.6 Å off the site, and 2 O atoms have moved 1.0 to 1.2 Å off their sites.", "The following capture's numbers are only for information, and aren't settled, since one of its two states is never stable. At a charge of 0 the defect can capture a hole from the valence-band top, which frees 5.51 eV. The atoms then move, by 5.2 amu^½ Å in mass-weighted distance, and give 3.43 eV to phonons, so the emission peaks at 2.08 eV. Of that relaxation, 0.40 eV is the correction for the cell's size, mostly for the ions' polarisation beyond it. The motion and its forces are only those within the cell. By the forces that set off that motion, the phonons' mean energy is 61 meV, and so the Huang–Rhys factor is 57. That makes the band 1.07 eV wide at half its height in the cold, and 1.18 eV at 300 K. The two states' parabolas cross 0.31 eV up, which is the classical barrier to capture without light. Any error in HSE06's gap passes into these energies. This capture is at the level (+1/0), 5.51 eV above the valence-band top and 1.22 eV below the conduction-band bottom. That isn't among the levels above, since the state at a charge of 0 misses being stable by 0.38 eV where it comes nearest. In that state the electron traps itself. 30% of its orbital is on one P, with 53% in all on three O nearby. The P's 4 bonds to O, of 1.54 Å, lengthen by between 0.05 and 0.24 Å. At one O, the angle between its two bonds closes from 179° to 128°.", "With the Fermi level at the valence-band top, the formation energy is 2.37 eV at a charge of 0. By these runs that charge is never stable.", "O₂ is taken as no richer than at 1000 K and 1 bar, and all else is at 0 K. With the Fermi level less than 3.13 eV above the valence-band top, or less than 0.14 eV below the conduction-band bottom, its energy is below zero, so it would form until it had pushed the Fermi level back.", "Only the nearest neighbours are listed, so longer bonds may be left out. HSE06 often makes so wide a gap too narrow, by a few tenths of an eV or, in the widest, by over 2 eV, so levels may lie further from one edge or both than is given, and one just inside the true gap may be missed. The edges' error also passes into the formation energies of charged states, and of those with a shallow or localised carrier.", "Another form of this crystal is 1 meV per atom lower, so this one may be unstable to a distortion that this supercell can't hold."]}, "run_times": {"this_property": ["Our DFT code, r²SCAN single point (22 atoms, 40 k-points): 12 s on 4 vCPUs (Intel Xeon 6975P-C).", "Our DFT code, HSE06 single point with band energies (22 atoms, 20 k-points, bands at 3 k-points): 71 s on 16 vCPUs (AMD EPYC).", "Our DFT code, r²SCAN single point with band energies (22 atoms, 72 k-points, bands at 4 k-points): 15 s on 4 vCPUs (AMD EPYC).", "Our DFT code, r²SCAN DFPT Γ-point phonons, permittivity and Born charges with their ground state (22 atoms, 40 k-points, further k-points of its own for the field's response): 2.4 min on 4 vCPUs (Intel Xeon 6975P-C).", "pydefect, finite-size charge corrections, 25 runs: 2 to 6 s each on 4 vCPUs (AMD EPYC), summing to 81 s.", "Its runs, timed or not, include those on the perfect crystal, and any on an element, but not those behind its hull of competing phases."]}}